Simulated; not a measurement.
{"formula": "VRh", "space_group": "P4/mmm", "property": "surface energy and work function", "of": {"face": "(1 0 0)", "termination": "half a plane of Rh, with V at 1.36 Å beneath it as cut"}, "method": {"name": "r²SCAN on a slab", "program": "dft", "known_error": "In our r²SCAN tests, work functions were 0.2 eV too low on average and up to 0.7 (37 faces of 16 crystals), and five elements' mean surface energies within 21% of measurement; compounds' are untested."}, "notes": ["The surface stress is rough: in our test on one face of a metal, it went from 0.8 to 1.9 N/m with the mesh and the thickness.", "The cut leaves half of one plane on each side, and a face that ends in a whole plane can have very different values.", "The cut breaks 40.6 V–Rh (2.64 Å), 10.1 Rh–Rh (2.72 Å) and 10.1 V–V (2.72 Å) bonds per nm², for the two new faces together.", "The slab is bare and stoichiometric. A learned potential (PET-OMat) chose its cut and starting positions, from which r²SCAN relaxed it. A reconstruction may have been missed, and no other thickness was tried.", "The remaining notes are on the crystal's structure and ground state.", "A real form can lie above another if it is made at high pressure or temperature. DFT can also misrank two forms, as r²SCAN puts rutile above anatase, and hcp Co above bcc."], "structure": {"cell": {"a": 2.718, "c": 3.628}, "sites": [["V", "1a", 0, 0, 0], ["Rh", "1d", 0.5, 0.5, 0.5]], "relaxed_in": "r²SCAN", "starting_structure": "a measured one from the Crystallography Open Database", "slab": {"atoms": 24, "thickness_A": 16.3, "surface_cell": {"a": 2.72, "b": 7.26, "gamma": 90.0}}}, "values": {"surface_energy_J_per_m2": 2.7, "work_function_eV": 4.06, "tensile_surface_stress_averaged_over_directions_N_per_m": 0.1, "outer_atoms_move_out_from_slab_middle_A": {"Rh": -0.18}}, "ground_state": {"method": "r²SCAN", "program": "dft", "energy_above_hull_meV_per_atom": 43, "magnetic_order": "none"}, "notes_on_the_results": {"notes": ["Another cut of this face gives 2.69 J/m², as the mean of its two sides.", "The remaining notes are on the crystal's structure and ground state.", "The crystal lies 43 meV per atom above another structure of this formula, one from the Materials Project in space group Cmmm."]}, "run_times": {"this_property": ["The learned potential PET-OMat, first guess at the structure, which DFT may not use (2 atoms): 7 s on 4 vCPUs (AMD EPYC).", "The learned potential PET-OMat, screening and relaxations of candidate slabs, 3 runs (at most 112 atoms): from 16 s (1 face) to 77 s (12 faces) on 16 vCPUs (AMD EPYC), summing to 1.9 min.", "r²SCAN relaxation in a fixed cell, 4 runs (cell with vacuum): from 15 s (14 atoms, 112 k-points, 4 steps) to 26 s (24 atoms, 70 k-points, 4 steps) on 16 vCPUs (AMD EPYC), summing to 85 s.", "r²SCAN relaxation in a fixed cell (8 atoms, 196 k-points, cell with vacuum, 6 steps): 17 s on 4 vCPUs (AMD EPYC).", "r²SCAN single point, 4 runs (cell with vacuum): from 18 s (12 atoms, 300 k-points) to 40 s (24 atoms, 160 k-points) on 16 vCPUs, summing to 97 s.", "r²SCAN single point, 6 runs: from 7 s to 14 s (both of those: 2 atoms, 7,200 k-points) on 4 vCPUs (AMD EPYC), summing to 65 s.", "Together these used 85 vCPU-minutes.", "These runs were for 5 cuts of its faces together."]}}